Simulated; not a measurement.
{"formula": "Sc3CoNi2", "space_group": "P4/mmm", "property": "phonon-limited electrical resistivity", "method": {"name": "An attempt at harmonic phonons and their coupling to each spin's electrons by linear response in PBEsol, without spin–orbit coupling, and then at the Boltzmann equation with the spins held as they came out, whose result our own script scales to the converged plasma energies", "program": "dft"}, "notes": ["Magnons and disorder of the spins are left out. They add to the resistivity and mix the two spins' currents, the more so the nearer the ordering temperature is, which isn't calculated here.", "These numbers are for spins that are held in order, which can itself make directions differ. If the real crystal orders only below 300 K, or not at all, then at 300 K its current isn't polarised, and any disordered moments may scatter more than the phonons do.", "It's in PBEsol since we don't run r²SCAN's linear response on magnets.", "The remaining notes are on the crystal's structure and ground state.", "r²SCAN puts the magnetic metals Cr, Fe and Co too low in energy beside many of their compounds, so one that has been made can seem unstable, most of all where that element is among its competing phases.", "r²SCAN can give a metal moments that are too large, or that the real one lacks, and can choose the wrong order."], "caution": "Some of these results are doubtful; see the notes after them.", "structure": {"cell": {"a": 3.166, "c": 9.345}, "sites": [["Sc", "1a", 0, 0, 0], ["Sc", "2g", 0, 0, 0.3345], ["Co", "1d", 0.5, 0.5, 0.5], ["Ni", "2h", 0.5, 0.5, 0.1633]], "relaxed_in": "r²SCAN", "starting_structure": "a calculated one from the Alexandria database"}, "values": {"resistivity_300K_microohm_cm": null}, "ground_state": {"method": "r²SCAN", "program": "dft", "energy_above_hull_meV_per_atom": 4, "magnetic_order": "ferromagnetic"}, "notes_on_the_results": {"notes": ["No value is given. PBEsol loses or turns 71% of its moments, so the response would be of another state than the ground state's. Either state may be the real one.", "The run's numbers follow all the same. They may be far off.", "The DFT code relaxed the crystal again in PBEsol, starting from the ground state's magnetic order, where its volume is 3.9% smaller and its cell's proportions change by 3%. The moments within its atoms' spheres are 76% below the ground state's, and its net moment is 0.27 μB per formula unit, against the ground state's 0.89. Linear response gave its harmonic phonons and their coupling to each spin's electrons, on a mesh that stands for a supercell 12 Å wide.", "With the spins held as they came out, the Boltzmann equation gives a perfect crystal 8.23 μΩ cm from phonons at 300 K, as the inverse of its mean conductivity. It is 8.78 in the plane of a and b, and 7.32 along c. The mean free path, weighted by the current, is 11.3 nm.", "Carriers, in PBEsol: those of the majority spin have a plasma energy of 4.21 eV and 0.33 states per eV per atom, with λ = 0.20 and λ_tr = 0.23. Those of the minority have a plasma energy of 3.59 eV and 0.29 states per eV per atom, with λ = 0.18 and λ_tr = 0.21. λ_tr counts each collision by how much it turns the current.", "By Ziman's formula, each spin's conductivity goes as its plasma energy squared over λ_tr. If only phonons scatter, and no collision flips a spin, the current's spin polarisation is then +12% in the mean over directions, and runs from +1% to +19% with the direction.", "By Drude's formula, the resistivity is scaled from the plasma energies on the Fermi surface's mesh to the converged ones. On half as many points along each axis of that mesh, it differs by up to 2%. For any spin that carries much of the current, the full mesh's density of states is within 3% of the converged one. The phonons' own mesh wasn't refined. At q = (0, 0, 0.5), q = (0.5, 0, 0.5) and q = (0.5, 0.5, 0.5) in the reciprocal axes of the cell that is given, where a distortion would double the primitive cell, the phonons are merely interpolated, so an instability there could be missed."], "on_the_method": {"known_error": "It leaves out magnons and disorder of the spins, and in our tests it gave 0.24 to 0.79 times the measured resistivities of seven magnets that are ordered at 300 K, and Fe's current a polarisation of 21%, against 77% measured in a film (arXiv:2412.20531). Those runs had passed the checks that this one failed."}}, "run_times": {"this_property": ["PBEsol single point, 2 runs (6 atoms, spin-polarised): 7 s (100 k-points) and 17 s (968 k-points) on 4 vCPUs (Intel Xeon).", "PBEsol relaxation (6 atoms, 392 k-points, spin-polarised, 7 steps): 26 s on 4 vCPUs (Intel Xeon).", "PBEsol relaxation (6 atoms, 968 k-points, spin-polarised, 4 steps): 10 s on 16 vCPUs (Intel Xeon).", "PBEsol DFPT electron–phonon coupling with its ground state and Boltzmann resistivity (6 atoms, 432 k-points, 16-point q-mesh, 8,192-point fine k- and q-mesh, spin-polarised): 5.5 min on 60 vCPUs (AMD EPYC).", "Together these used 5.6 vCPU-hours."]}}